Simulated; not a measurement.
{"formula": "PbMgSi2O6", "space_group": "C2/c", "property": "Bader charges", "method": {"name": "r²SCAN, with Bader's analysis of the density", "program": "our DFT code", "known_error": "In our tests on over 100 crystals, our DFT code's and VASP's mean charges of an element differed by 0.01 e in the median, and by about 0.3 e at most, in perchlorates, where our DFT code's match a calculation with all the electrons."}, "notes": ["Sites are numbered by element in the order of the structure's list, and are given only where an element's atoms differ by 0.05 e or more.", "A Bader charge is not an oxidation state: in a salt it's usually smaller, and in an alloy it also counts how the atoms share the space.", "Our own script averages the atoms' charges, and gives any maximum of the density on a bond between two like atoms of a non-metal or metalloid to those atoms.", "The values leave out spin–orbit coupling.", "The remaining notes are on the crystal's structure and ground state.", "The gap in r²SCAN is typically 20 to 30% too narrow, by our tests.", "With spin–orbit coupling a gap in r²SCAN is usually too narrow, so it needn't be nearer the real one than the gap without."], "values": {"mean_charges_e": {"Pb": 1.47, "Mg": 1.78, "Si": 3.32, "O": -1.65}, "charges_of_unlike_sites_e": {"O1": -1.63, "O2": -1.62, "O3": -1.68}, "mean_basin_volumes_Å3": {"Pb": 19.6, "Mg": 4.7, "Si": 2.8, "O": 14.7}}, "structure": {"cell": {"a": 9.913, "b": 9.239, "c": 5.342, "beta": 105.07}, "sites": [["Pb", "4e", 0, 0.2072, 0.25], ["Mg", "4e", 0, 0.5957, 0.25], ["Si", "8f", 0.2179, 0.0897, 0.7859], ["O", "8f", 0.1129, 0.4204, 0.135], ["O", "8f", 0.1452, 0.2442, 0.7117], ["O", "8f", 0.1619, 0.0144, 0.0224]], "relaxed_in": "r²SCAN", "starting_structure": "a calculated one from the Alexandria database"}, "ground_state": {"method": "r²SCAN", "program": "our DFT code", "energy_above_hull_meV_per_atom": 12, "magnetic_order": "none"}, "run_times": {"this_property": ["Our DFT code, r²SCAN single point with Bader charges (20 atoms, 180 k-points): 20 s on 16 vCPUs (Intel Xeon)."]}}